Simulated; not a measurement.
{"formula": "Mg12Ga6Sn", "space_group": "R-3", "property": "Bader charges", "method": {"name": "r²SCAN, with Bader's analysis of the density", "program": "our DFT code", "known_error": "In our tests on over 100 crystals, our DFT code's and VASP's mean charges of an element differed by 0.01 e in the median, and by about 0.3 e at most, in perchlorates, where our DFT code's match a calculation with all the electrons."}, "notes": ["Sites are numbered by element in the order of the structure's list, and are given only where an element's atoms differ by 0.05 e or more.", "A Bader charge is not an oxidation state: in a salt it's usually smaller, and in an alloy it also counts how the atoms share the space.", "Our own script averages the atoms' charges, and gives any maximum of the density on a bond between two like atoms of a non-metal or metalloid to those atoms.", "Electrons between the atoms, as in an electride, count as an atom's unless the density has a maximum there.", "The values leave out spin–orbit coupling."], "structure": {"cell": {"a": 13.224, "c": 7.549}, "sites": [["Mg", "18f", 0.0031, 0.1384, 0.661], ["Mg", "18f", 0.0626, 0.5643, 0.6713], ["Ga", "18f", 0.0233, 0.274, 0.3332], ["Sn", "3a", 0, 0, 0]], "relaxed_in": "r²SCAN", "starting_structure": "a calculated one from the Alexandria database"}, "values": {"mean_charges_e": {"Mg": 1.34, "Ga": -2.12, "Sn": -3.31}, "charges_of_unlike_sites_e": {"Mg1": 1.29, "Mg2": 1.39}, "mean_basin_volumes_Å3": {"Mg": 8.6, "Ga": 37.3, "Sn": 54.5}}, "ground_state": {"method": "r²SCAN", "program": "our DFT code", "energy_above_hull_meV_per_atom": 93, "magnetic_order": "none"}, "run_times": {"this_property": ["Our DFT code, r²SCAN single point with Bader charges (19 atoms, 256 k-points): 18 s on 16 vCPUs (AMD EPYC)."]}}